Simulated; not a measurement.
{"formula": "ScBO3", "space_group": "R-3c", "property": "point defect", "of": {"defect": "Sc vacancy"}, "method": {"name": "r²SCAN supercell at one k-point, searched from several starting structures in PBEsol, corrected for its size, and set against HSE06's band edges", "program": "VASP 6.6.1, with our DFT code for the band edges and the permittivity, our DFT code for the search for higher spins, and pydefect 0.10.1 for the correction", "known_error": "This sort of defect wasn't checked systematically, but donors' levels deeper than 0.1 eV were 0.4 eV from measured ones on average, and anion vacancies' 0.6 eV, and localised holes were up to 0.8 eV too deep; formation energies were 0.5 eV off for Schottky and Frenkel pairs, nearly all in halides, and a like calculation of neutral oxygen vacancies was 0.8 eV off."}, "notes": ["Charges from +3 to −3 were calculated, in a supercell of 80 atoms whose images lie 9.5 Å apart. There, at one mean-value k-point, away from Γ, VASP relaxed 33 defect structures with PBEsol, and then, with r²SCAN, the best at each charge that the defect held. A relaxation stops, often at its first step in the second functional, once it is predicted to gain under 4 meV more in the first or 8 meV in the second, and that gain is counted. One that runs out of steps may have up to 50 meV left. The size correction (after Kumagai and Oba) uses a static permittivity of 12.6 to 13.4 by axis.", "The remaining notes are on the crystal's structure and ground state.", "The gap in r²SCAN is typically 20 to 30% too narrow, by our tests."], "caution": "Some of these results are doubtful; see the notes after them.", "values": {"host_band_gap_eV": 6.3, "stable_charges": null, "transition_levels": [{"charges": "-1/-2", "above_valence_band_eV": null, "below_conduction_band_eV": null}, {"charges": "-2/-3", "above_valence_band_eV": 2.27, "below_conduction_band_eV": 4.03, "kind": "hole localised at the defect"}], "formation_energy_with_fermi_level_at_valence_band_top_eV": {"+1": 6.25, "-1": null, "-2": 9.97, "-3": 12.25}, "formation_energy_with_fermi_level_in_mid_gap_eV": 2.8, "growth_for_these_energies": {"favours_the_defect": "most", "chemical_potentials_from_elements_at_0_K_eV": {"Sc": -8.22}, "in_equilibrium_with": ["O₂ gas at 1000 K and 1 bar", "solid Sc₃B₅O₁₂ from the Materials Project"]}, "opposite_growth": {"chemical_potentials_from_elements_at_0_K_eV": {"Sc": -3.07}, "in_equilibrium_with": ["solid Sc₂O₃ from the Materials Project", "solid B₆O from the Materials Project"], "adds_to_formation_energy_eV": 5.14}, "unpaired_electrons": {"-2": 1, "-3": 0}, "capture_of_a_carrier": {"charge_before": -2, "captures": "electron", "zero_phonon_line_eV": 4.03, "relaxation_energy_eV": 1.4, "mean_phonon_energy_meV": 89, "huang_rhys_factor": 15.6, "classical_barrier_to_nonradiative_capture_eV": 1.24, "emission_peak_if_radiative_eV": 2.63, "emission_width_at_300_K_eV": 0.86}}, "structure": {"cell": {"a": 4.763, "c": 15.302}, "sites": [["Sc", "6b", 0, 0, 0], ["B", "6a", 0, 0, 0.25], ["O", "18e", 0.2893, 0, 0.25]], "relaxed_in": "r²SCAN", "starting_structure": "a measured one from the Crystallography Open Database"}, "ground_state": {"method": "r²SCAN", "program": "our DFT code", "energy_above_hull_meV_per_atom": 0, "magnetic_order": "none"}, "notes_on_the_results": {"notes": ["Aligned by the mean electrostatic potential, HSE06's valence-band top lies 0.82 eV below r²SCAN's, and its conduction-band bottom 0.64 eV above r²SCAN's, whose gap is 4.84 eV with the supercell's settings. Unless it is said below, a deep level stays put while those edges move, so its depth changes by that edge's shift.", "The level (−1/−2) isn't given: a further hole may well be held like the one before it, but this method can't show how deeply. At the level (−2/−3) the hole is localised on a single O (one with 1 B and 1 Sc neighbours). Its energy is taken from the orbital that it empties, in the distorted cell with that orbital filled, since r²SCAN would spread it out, and moves with the valence-band top from r²SCAN to HSE06.", "At a charge of −3, its 6 nearest O (at first 2.13 Å away) move about 0.2 Å outwards. At a charge of +1, with two unpaired electrons and 71% of the atoms' spin on two O, one O atom nearby moves 1.8 Å, into the empty site, and then has 1 O at 1.32 Å. At a charge of −2 the defect has the localised hole. 71% of its orbital is on one O, with 14% on another O nearby. The first O's bond to B, of 1.33 Å, lengthens by 0.04 Å, and its bond to Sc, of 1.95 Å, lengthens by 0.24 Å.", "Where a closed shell's last filled and first empty orbitals lay close in energy and were at least partly localised, our DFT code relaxed it in r²SCAN both without spin and as a triplet. For the charge of +3, where they lay 0.31 eV apart, the triplet was then relaxed in VASP too, and there it lies 0.44 eV lower than the closed shell, and so takes its place. No state with opposed spins and no net moment was sought.", "At a charge of −2 the defect can capture an electron from the conduction-band bottom, which frees 4.03 eV. The atoms then move, by 1.8 amu^½ Å in mass-weighted distance, and give 1.40 eV to phonons, so the emission peaks at 2.63 eV. Of that relaxation, 0.45 eV is the correction for the cell's size, mostly for the ions' polarisation beyond it. The motion and its forces are only those within the cell. By the forces that set off that motion, the phonons' mean energy is 89 meV, and so the Huang–Rhys factor is 16. That makes the band 0.83 eV wide at half its height in the cold, and 0.86 eV at 300 K. The two states' parabolas cross 1.2 eV up, which is the classical barrier to capture without light. Any error in HSE06's gap passes into these energies. Stiff modes rule the phonons' mean energy, so the Huang–Rhys factor is a lower bound. The electron is taken from its band's edge, though by this method it first traps itself in this crystal, by 0.46 eV, which would lower the zero-phonon line by as much. In our tests in GaN, this method's emission peaks were 0.15 to 0.9 eV too low.", "At a charge of +1 at least one starting structure didn't settle, or rearranged the whole cell, and is left out. At a charge of −1 or above, the vacancy's holes can bond the anions around it in many ways. So further starting structures brought those anions together, or moved one towards the empty site. The most promising new structures, if any, were also relaxed in r²SCAN, and count where it finds them clearly lower. A still lower one isn't ruled out.", "These further numbers aren't settled. States at a charge of +3 and −1 aren't counted, since this method can't put a further, loosely held hole on the same footing as the trapped first one. If they are counted, then by r²SCAN's own states, at +3, +2, +1, 0, −1, −2 and −3, without the trapped one, (+3/+1) lies 0.63 eV above the valence-band top, (+1/−1) lies 1.26 eV above the valence-band top, (−1/−3) lies 1.74 eV above the valence-band top and the metastable (−1/−2) lies 2.43 eV above the valence-band top. A carrier in a wide orbital is counted from its band edge there, and moves with it from r²SCAN to HSE06. The energy of so spread a hole depends on the cell. At its one k-point, the perfect crystal's highest filled level lies 0.09 eV below the valence-band top.", "By this method a hole also traps itself in the perfect crystal, by 0.74 eV, so no more than the rest of its depth binds it to the defect. Whether a charge more positive than −1 is stable isn't known, since that turns on an energy that this method can't give.", "These numbers aren't settled, and are only for information. The charges that came out stable are +1, −2 and −3. With the Fermi level at the valence-band top, the formation energy came out at 7.70 eV at a charge of 0 and 9.72 eV or less at −1. A bound isn't a run's energy, but that of the next charge with a weakly bound carrier added. Counted from the valence-band top, the runs put the level (+1/−2) at 1.24 eV.", "O₂ is taken as no richer than at 1000 K and 1 bar, and all else is at 0 K. With the Fermi level less than 2.22 eV below the conduction-band bottom its energy is below zero, so it would form until it had pushed the Fermi level back.", "The size correction reaches 2.1 eV, so the energy at a charge of −3 is less sure. Each charge's spin was chosen at a k-point that splits degenerate levels, and in PBEsol unless another came close there or a triplet was run as above, so a higher one may be the true one. Only the nearest neighbours are listed, so longer bonds may be left out. HSE06 often makes so wide a gap too narrow, by a few tenths of an eV or, in the widest, by over 2 eV, so levels may lie further from one edge or both than is given, and one just inside the true gap may be missed. The edges' error also passes into the formation energies of charged states, and of those with a shallow or localised carrier."]}, "run_times": {"this_property": ["Our DFT code, r²SCAN single point (10 atoms, 108 k-points): 5 s on 4 vCPUs (AMD EPYC).", "Our DFT code, HSE06 single point with band energies (10 atoms, 4×4×4 k-mesh, bands at 1 k-point): 11 s on 16 vCPUs (AMD EPYC).", "Our DFT code, r²SCAN single point with band energies (10 atoms, 196 k-points, bands at 4 k-points): 7 s on 4 vCPUs (AMD EPYC).", "Our DFT code, r²SCAN DFPT Γ-point phonons, permittivity and Born charges with their ground state (10 atoms, 108 k-points, further k-points of its own for the field's response): 11 s on 16 vCPUs (AMD EPYC).", "pydefect, finite-size charge corrections, 48 runs: 2 to 4 s each on 4 vCPUs, summing to 2.2 min.", "Our DFT code, r²SCAN relaxation of a supercell's atoms, to compare its spins, 2 runs (79 atoms, 1 k-point): 92 s (3 steps) and 9.7 min (spin-polarised, 14 steps) on 4 vCPUs (Intel Xeon).", "Its runs, timed or not, include those on the perfect crystal, and any on an element, but not those behind its hull of competing phases."]}}